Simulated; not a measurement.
{"formula": "FrRbVS3", "space_group": "C2/m", "property": "refractive index and optical absorption", "method": {"name": "r²SCAN+rVV10 by independent particles, moved to HSE06's gap, without excitons, local fields, phonons or spin–orbit coupling", "program": "dft", "known_error": "In our tests on 54 crystals with direct gaps over 1.2 eV, it missed the refractive index measured below the gap by 3% on average, while Abbe numbers were about a quarter too high, and absorption near the edge was often only half the measured."}, "notes": ["The onsets share the error of HSE06's gap. We have no test on such crystals, and in our tests on other compounds of early transition metals HSE06 was usually wider than the measured gap, mostly an edge of absorption, by 0.4 to 1.0 eV.", "Coordinates of k are in the reciprocal axes of the conventional cell.", "The remaining notes are on the crystal's structure and ground state.", "Nearly all the compounds of Fr from which the hull is built are copies of like elements' compounds, so a missing competing phase is likelier than usual."], "caution": "Some of these results are doubtful; see the notes after them.", "values": {"refractive_index_at_long_wavelengths": 2.1, "electronic_permittivity": 4.41, "refractive_index_at_589_nm": 2.28, "refractive_index_at_589_nm_by_polarisation": {"along b": 2.03, "at 12° from a": 2.27, "at 50° from c": 2.52}, "birefringence_at_long_wavelengths": 0.293, "birefringence_at_589_nm": 0.483, "abbe_number": null, "onset_of_direct_absorption_at_1_per_μm_eV": 2.16, "onset_above_band_gap_eV": 0.12, "onset_of_direct_absorption_at_10_per_μm_eV": 3.51, "direct_absorption_at_589_nm_per_μm": 0, "efficiency_of_an_ideal_solar_cell_0.5_μm_thick_by_direct_absorption_percent": 13.0}, "structure": {"cell": {"a": 13.677, "b": 7.113, "c": 9.94, "beta": 127.9}, "sites": [["Fr", "4i", 0.2069, 0, 0.8194], ["Rb", "4i", 0.4207, 0, 0.6514], ["V", "4i", 0.1088, 0, 0.1681], ["S", "4g", 0, 0.2456, 0], ["S", "4i", 0.1132, 0, 0.3871], ["S", "4i", 0.2928, 0, 0.2402]], "relaxed_in": "r²SCAN+rVV10", "starting_structure": "a guess, made by putting other elements into another crystal's structure, with its cell estimated from like compounds, by learned potentials and a fit to DFT's volumes"}, "ground_state": {"method": "r²SCAN+rVV10", "program": "dft", "energy_above_hull_meV_per_atom": 0, "magnetic_order": "none"}, "notes_on_the_results": {"notes": ["Every transition is moved up by 1.17 eV, which makes the least direct gap 2.15 eV, as in HSE06. The band gap in HSE06 is 2.04 eV, and without phonons nothing is absorbed between the two.", "The transition across r²SCAN+rVV10's least direct gap, at a point near k = (0.03, 0.44, −0.05), is forbidden or nearly so: its Kane energy 2|p|²/m is under 0.01 eV. The first transition at that point whose mean Kane energy is 1 eV or more lies 2.92 eV higher.", "Some polarisation reaches 1 per μm at 2.15 eV, and at 2.71 eV all of them do, a spread of 0.55 eV. The first polarisation lies nearly perpendicular to the ab plane and the last along b, 90° apart. In between, the strongest absorption falls back to 0.62 per μm, at 2.39 eV.", "Up to 9 eV, the mean ε₂, smoothed by 0.1 eV, has 5 peaks, of which the lowest in energy and the most prominent are 1.1 at 2.9 eV, 5.9 at 3.9 eV, 5.4 at 4.5 eV and 4.3 at 6.0 eV.", "The mean index rises by 0.1607 from 656 to 486 nm, for an Abbe number of 8.0, which doesn't count, since the crystal absorbs at or near those wavelengths.", "Sunlight (AM1.5G) offers 13.8 mA/cm² above the band gap of 2.04 eV, of which a film 500 nm thick on a mirror, with no reflection at its front, absorbs 8.2 by direct transitions. With only the radiative loss of a perfect absorber with that gap, a film's efficiency would be 13.0%. That is as uncertain as the absorption near the edge.", "The shift exceeds the gap that it corrects, so the strength of the absorption near the edge is uncertain.", "The remaining notes are on the crystal's structure and ground state.", "The crystal's relaxation began in space group P-1 with 12 atoms in the primitive cell, and ended within 0.03 Å of the higher symmetry of space group C2/m.", "At its size, the gap in r²SCAN+rVV10 is typically 20 to 40% too narrow, by our tests, and can be under half the real one."]}, "run_times": {"this_property": ["HSE06 single point with band energies (12 atoms, 48 k-points, bands at 5 k-points): 46 s on 32 vCPUs (Intel Xeon).", "r²SCAN+rVV10 single point with independent-particle optics, 2 runs (12 atoms, 100 k-points): 34 s (1 k-point for the optics, 30 empty bands) and 9.3 min (77 empty bands, k·p interpolation between the k-points) on 16 vCPUs (Intel Xeon).", "Together these used 3.0 vCPU-hours."]}}